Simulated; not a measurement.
{"formula": "KScMo2O8", "space_group": "P-3m1", "property": "Bader charges", "method": {"name": "r²SCAN, with Bader's analysis of the density", "program": "our DFT code", "known_error": "In our tests on over 100 crystals, our DFT code's and VASP's mean charges of an element differed by 0.01 e in the median, and by about 0.3 e at most, in perchlorates, where our DFT code's match a calculation with all the electrons."}, "notes": ["Sites are numbered by element in the order of the structure's list, and are given only where an element's atoms differ by 0.05 e or more.", "A Bader charge is not an oxidation state: in a salt it's usually smaller, and in an alloy it also counts how the atoms share the space.", "Our own script averages the atoms' charges, and gives any maximum of the density on a bond between two like atoms of a non-metal or metalloid to those atoms.", "The remaining notes are on the crystal's structure and ground state.", "In a wide-gap oxide of Ti, V, Nb, Ta, Mo or W, the gap in r²SCAN is typically 0 to 15% below the measured edge of absorption, by our tests."], "values": {"mean_charges_e": {"K": 0.89, "Sc": 2.2, "Mo": 2.74, "O": -1.07}, "charges_of_unlike_sites_e": {"O1": -0.95, "O2": -1.11}, "mean_basin_volumes_Å3": {"K": 19.7, "Sc": 8.4, "Mo": 11.4, "O": 18.7}}, "structure": {"cell": {"a": 5.793, "c": 7.171}, "sites": [["K", "1a", 0, 0, 0], ["Sc", "1b", 0, 0, 0.5], ["Mo", "2d", "1/3", "2/3", 0.2441], ["O", "2d", "1/3", "2/3", 0.0042], ["O", "6i", 0.1652, 0.8348, 0.3232]], "relaxed_in": "r²SCAN", "starting_structure": "a calculated one from the Materials Project"}, "ground_state": {"method": "r²SCAN", "program": "our DFT code", "energy_above_hull_meV_per_atom": 0, "magnetic_order": "none"}, "notes_on_the_results": {"notes": ["The basins leave out 4% of the cell, where the density is under 0.001 electrons per bohr³."]}, "run_times": {"this_property": ["Our DFT code, r²SCAN single point with Bader charges (12 atoms, 243 k-points): 16 s on 4 vCPUs (AMD EPYC)."]}}